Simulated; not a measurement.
{"material": "amorphous W₆₄Nb₃₆", "nominal_atomic_percent": {"Nb": 36.0, "W": 64.0}, "how_its_cells_were_made": "The learned potential PET-MAD-S 1.6 cooled 6 melts of about 100 atoms (starting temperature 2900 to 3300 K) at 24 to 230 K/ps, with its pressure corrected to DFT's, to 45% of their starting temperature, and then to 300 K in a few ps. VASP, in r²SCAN at one k-point, without spin, then relaxed each glass's atoms and volume at 0 K. So fast a quench leaves more disorder than a real glass has, and the composition may really crystallise or unmix.", "cell": "Number 2 of 6. One cell's values scatter about the glass's.", "atoms_in_the_cell": {"Nb": 36, "W": 64}, "structure": {"method": "A learned potential's quench, relaxed in r²SCAN by VASP.", "cubic_cell_side_angstrom": 11.993, "positions_angstrom": {"Nb": [[5.52, 0.64, 2.35], [10.54, 0.07, 2.55], [8.34, 1.78, 2.47], [10.06, 2.74, 5.1], [0.42, 10.63, 8.57], [4.3, 9.35, 5.94], [1.35, 2.44, 5.38], [1.52, 3.26, 10.33], [11.56, 2.8, 2.84], [5.78, 8.95, 8.27], [3.81, 0.04, 4.35], [6.88, 3.74, 9.57], [10.47, 9.89, 4.2], [3.62, 2.3, 0.5], [4.37, 1.96, 9.46], [3.36, 10.49, 9.37], [11.9, 3.14, 7.67], [8.57, 7.9, 7.67], [1.7, 1.18, 8.2], [6.64, 6.57, 10.83], [8.22, 5.33, 5.83], [9.92, 7.61, 2.44], [7.28, 8.5, 1.24], [8.88, 4.58, 2.84], [6.86, 2.66, 4.81], [2.2, 6.16, 11.46], [8.0, 7.39, 4.08], [2.8, 9.56, 3.58], [7.44, 11.25, 0.27], [1.01, 0.05, 3.72], [8.15, 10.76, 2.96], [0.8, 9.22, 5.62], [2.41, 7.35, 1.97], [9.0, 5.93, 9.4], [8.97, 0.32, 5.39], [8.64, 3.29, 7.39]], "W": [[11.45, 1.2, 10.17], [1.56, 4.87, 3.53], [4.66, 9.87, 1.66], [2.69, 3.73, 7.66], [11.02, 5.1, 4.53], [3.99, 5.0, 2.21], [4.75, 11.79, 7.53], [5.97, 9.81, 3.91], [10.12, 3.47, 9.8], [3.63, 4.27, 5.08], [4.56, 11.84, 11.69], [4.62, 7.14, 0.42], [10.08, 0.91, 7.87], [10.43, 7.55, 5.56], [11.67, 5.59, 1.74], [0.38, 7.44, 3.66], [0.46, 9.82, 2.17], [4.18, 4.89, 9.61], [3.86, 6.3, 7.15], [2.05, 0.35, 10.84], [10.26, 10.04, 7.13], [1.13, 5.83, 6.14], [0.7, 1.44, 0.79], [3.13, 6.91, 4.7], [5.47, 9.33, 11.1], [7.83, 11.06, 7.82], [11.68, 0.1, 5.99], [6.38, 6.22, 8.23], [2.68, 9.4, 11.96], [4.11, 1.92, 6.24], [2.32, 11.32, 6.39], [8.2, 3.95, 0.03], [5.52, 4.01, 7.08], [2.58, 11.77, 1.54], [3.86, 7.57, 9.74], [6.39, 11.96, 5.25], [10.53, 8.59, 10.17], [6.31, 11.53, 9.8], [10.8, 3.53, 0.31], [6.5, 1.81, 11.89], [9.81, 9.7, 0.57], [8.3, 1.42, 9.88], [11.67, 7.77, 7.93], [7.99, 8.96, 10.36], [1.56, 5.84, 8.75], [5.28, 4.31, 11.83], [11.97, 10.84, 11.69], [9.4, 6.48, 0.1], [1.61, 4.04, 0.98], [2.4, 8.45, 7.63], [2.73, 2.35, 3.1], [9.56, 11.07, 9.98], [9.68, 1.07, 0.16], [10.6, 5.38, 7.34], [11.55, 5.89, 10.54], [6.11, 3.35, 2.2], [1.21, 8.39, 10.05], [7.88, 9.53, 5.73], [5.97, 5.16, 4.16], [6.03, 7.26, 5.8], [6.7, 1.53, 7.52], [0.03, 7.95, 0.46], [5.14, 7.5, 3.1], [6.89, 5.92, 1.6]]}}, "density": {"method": "The volume that VASP's r²SCAN gave after the learned potential's quench.", "known_error": "Against 31 measured amorphous metals it was 3% high on average, and its root-mean-square error in a change was 9%.", "g_per_cm3": 14.5}, "resistivity": {"method": "Calculated by the Kubo–Greenwood formula, in r²SCAN without spin, by our plane-wave PAW DFT code, at 500 eV on a shifted 3×3×3 mesh. The formula's delta function is broadened to a half-width of 0.1 eV at 1/e of its height. The conductivity is averaged over the axes. The structure is VASP's relaxed one, with no thermal motion, so the temperature enters only by the Fermi function. Spin–orbit coupling, localisation beyond the cell, and a real sample's impurities, voids and surfaces are left out.", "known_error": "It narrowly missed our bar on 93 measured amorphous metals with under 40% of Mn, Fe and Co. It was about 10% low on average, and the root-mean-square error of the logarithm was 26% (32% among films), against 53% for one constant. By a split made afterwards, the 71 that are based on transition metals give 21% against 28%, with 83% of clearly different pairs in the right order, where our bar is 85%. All ten that measure over 300 µΩ cm came out at 0.4 to 0.7 of that. Only one of the 93 held nitrogen, and none was a boride or phosphide of an early transition metal.", "at_300_k_microohm_cm": 125.0, "at_other_broadenings_microohm_cm": {"0.05 eV": 132.0, "0.2 eV": 123.0, "0.4 eV": 121.0}, "notes_on_the_results": {"cautions": ["Among the checked alloys that were calculated at 100 to 200 µΩ cm, one constant did as well as this method (22%), so a small difference from another such alloy may not be real."]}}, "density_of_states": {"method": "Our sums over the same levels, in r²SCAN without spin, by our plane-wave PAW DFT code, each broadened by exp(−x²/s²) with s = 0.15 eV, and counting both spins.", "known_error": "It wasn't checked against measurements. A measured Sommerfeld coefficient is larger than the bare one, by the electrons' coupling to vibrations and spins.", "at_the_fermi_level_per_ev_and_atom": 0.8}, "run_times": ["r²SCAN ground state and Kubo–Greenwood sums in our DFT code (100 atoms): 380 s on 16 vCPUs (AMD EPYC)."]}